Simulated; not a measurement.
{"step": "TiBr4* + SiI3* → TiBr3* + SiBrI3*", "face": "C49-TiSi₂(021)", "about": "Part of a network of reactions for the thermal atomic layer deposition of TiSi2 on itself. The slab was cut from the crystal at rev-vdW-DF2's lattice (a = 3.537, b = 13.585, c = 3.572 Å), and is 8.6 Å thick, with its lowest 56% of atoms held and Si outermost. In rev-vdW-DF2 it had the lowest surface energy, by only 0.1%, of 34 endings of 9 low-index faces that aren't polar, each in its smallest cell, at chemical potentials midway between those of the film's equilibria with its two neighbouring solids. In rev-vdW-DF2's tests of this slab with Cl, CO and an adatom, a finer k-mesh than the energies' moved an energy of adsorption by up to 0.010 eV (0.7%), a wider cell (where the site was the same) by 0.01 eV (0.8%), and more held layers by 0.04 eV (3.3%), where the percentages are of those energies' mean size. By rev-vdW-DF2's static energies this ending would take up more Si even at the film's Si-poor limit, so a lone fragment here binds to a face that would probably be partly covered. The solid TiSi2 of a cycle's reactions is the usual form, against which this one's static energy is -0.015 eV an atom in rev-vdW-DF2. The film is taken to be this form of the crystal, though it may grow in another, or be amorphous.", "method": "Plane-wave PAW DFT in our DFT code. rev-vdW-DF2 made the structures and vibrations, from starts that learned potentials proposed, and r²SCAN+rVV10, optB88-vdW and RPBE are single points on those structures. optB88-vdW is close kin to rev-vdW-DF2, so their agreement shows little, and RPBE has no dispersion, so it binds large fragments too weakly. A star marks what is adsorbed. Each fragment is alone in its cell on a clean face, where a film that grows is crowded and rough. Energies are electronic, with no zero-point energy unless they say so. The slab is Ti30Si60, with its lowest 50 atoms held, in a cell of 1.36 nm² by 27.5 Å, with a dipole correction. Its k-mesh is 2×2 shifted for structures and 3×3 for energies, which are extrapolated from a Gaussian smearing of 0.2 eV. Each energy had a search for lower electronic states. rev-vdW-DF2's also tested for a magnet, and the other methods have spin only where it found one. Wavenumbers are with the slab held still, so by the reduced mass the stretch of a bond to one of its atoms is too low, by up to about half where that atom is much the lighter. Reactants and products are each at their lowest found, and apart, from runs that aren't among those timed here. For a metal complex that any cycle doses, a whole silane, H2, O2, O3 and N2O, that is only among the forms in which it lands from the gas. Atoms count as bonded within 1.22 times the sum of their covalent radii plus 0.1 Å, and hollows of different stacking aren't told apart.", "search": "The learned potential PET-MAD began 36 scans and 80 guesses with the bonds half made, and refined the lowest. Another learned potential climbed from 32 copies of the lowest tops. DFT tried 1 of the lowest paths, and a lower one may exist. Moves between sites and conformers are taken to be faster than the step. One calculator jumped between all these structures, which is the likely cause of any warning on its trajectory's energy.", "known_errors": ["Against 15 barriers of small molecules on Ru, Rh, Ir and NiAl, derived from measurements (three are those of functionals that match molecular beams, one of them RPBE), the mean absolute error was 0.41 eV (46% of the mean size) in rev-vdW-DF2, 0.50 (55%) in r²SCAN+rVV10, 0.35 (39%) in optB88-vdW and 0.16 (18%) in RPBE. On average rev-vdW-DF2 put the 7 from the gas 0.56 eV (77%) too low, the 5 splittings on the surface 0.29 eV (31%) too low and the 3 recombinations 0.28 eV (22%) too high. In rev-vdW-DF2, 29 differences between them of over 0.2 eV (0.87 on average) were 58% off, and 86% had the right sign. So rev-vdW-DF2 missed our pass mark (0.2 eV and 25%, with differences under 50% off and 85% right in sign). RPBE met it. Trends between faces are barely tested. No measured case had a halogen, a precursor or a large ligand, or was on Mo or a silicide.", "In all 26 whole reactions that were checked against tabulated enthalpies (of metal halides, carbonyls and RuO₄), all four methods put the way from the gaseous precursor to the film too far uphill, by a mean 1.6 to 1.9 eV a molecule (47% to 57% of the mean size). Their spread doesn't show this error, and how it's shared among the steps is unknown.", "A random 162 steps were searched again on PET-MAD alone, about three times as hard and from another seed. In rev-vdW-DF2 its top was over 0.1 eV lower (about 14% of a typical barrier) in 24, and that much higher in 11. Only 10 of the lower ones were converged saddles that lead to the products, and those were at most 0.5 eV lower.", "As a test of the program alone, VASP made r²SCAN+rVV10 single points on the same structures for 1099 steps of smaller fragments without spin. Its barriers differed from our DFT code's by a mean 0.004 eV (0.6% of their mean size), and by at most 0.03."], "outcome": "On the lowest proposed path DFT couldn't converge this step's saddle, so the barrier is only an estimate, which may be too high or too low. The top is no stationary point: DFT relaxed it with its reacting coordinates held where PET-MAD's path was highest, and with springs on any other bond within the adsorbate that was about to part. Its distances from the slab were held too, as a first relaxation slid away from that point or was otherwise unsound. ", "reaction_energy_eV": {"rev-vdW-DF2": 0.26, "r²SCAN+rVV10": 0.08, "optB88-vdW": 0.17, "RPBE": 0.23, "range": "0.18 eV, 97% of their mean size (0.18 eV without RPBE)", "signs": "agree"}, "in_rev-vdW-DF2": {"apart": {"TiBr4*": "no bond to the slab", "SiI3*": "I to 1 Si and 1 Ti; Si to 1 Si and 1 Ti; I to 1 Si and 2 Ti", "TiBr3*": "Ti to 2 Si and 2 Ti; Br to 2 Ti (×2)", "SiBrI3*": "no bond to the slab"}, "at_the_top": {"bonds_to_the_slab_Å": {"Ti1–Si(s)": [2.42], "Ti1–Ti(s)": [2.97], "Br2–Si(s)": [2.43], "Br2–Ti(s)": [3.08], "Br3–Si(s)": [2.85], "Br3–Ti(s)": [2.89], "I6–Si(s)": [2.68], "I6–Ti(s)": [2.85], "Si7–Si(s)": [2.49], "Si7–Ti(s)": [2.62], "I8–Ti(s)": [2.81, 2.93], "I8–Si(s)": [2.88]}, "own_bonds_Å": {"Ti1–Br2": 2.51, "Ti1–Br4": 2.4, "Ti1–Br5": 2.42, "Br3–Si7": 2.61, "I6–Si7": 3.0, "Si7–I8": 3.01, "Si7–I9": 2.52}, "bader_charge_e": -1.29, "bader_charges_e": {"Ti1": 1.39, "Br2": -0.57, "Br3": -0.51, "Br4": -0.54, "Br5": -0.53, "I6": -0.33, "Si7": 0.56, "I8": -0.39, "I9": -0.38}, "work_function_eV": {"clean": 4.95, "with_it": 4.85}, "d_band_centre_of_the_bonded_atoms_when_clean_eV": 1.01, "largest_move_of_a_slab_atom_Å": 1.15, "wavenumbers_cm-1": "27i 16i 25 35 40 44 53 57 57 67 71 73 79 85 86 98 105 117 119 125 142 155 179 237 255 339 351", "structure_Å": "Ti1 0.00 0.00 1.76; Br2 -2.22 -1.15 1.56; Br3 1.74 2.87 1.58; Br4 -0.59 1.31 3.69; Br5 1.36 -1.97 2.15; I6 1.84 6.34 1.59; Si7 3.96 4.23 1.33; I8 6.86 3.42 1.28; I9 4.35 4.11 3.81; Ti(s) -1.02 0.01 -1.02; Si(s) 1.59 0.18 -0.06; Si(s) -2.88 -2.05 -0.60; Ti(s) 1.11 2.50 -1.22; Si(s) 3.74 2.47 -0.42; Ti(s) 2.69 7.04 -1.04; Si(s) 0.90 5.05 -0.55; Ti(s) 5.29 4.59 -0.90; Ti(s) 7.99 2.28 -1.03; Si(s) 8.52 5.58 0.34"}}, "notes": ["TiBr4* is taken as it lands from the gas, with no full bond from its Ti to the slab. A form with one may be much lower, and may be the one in which it lands on another face.", "SiBrI3* is taken as it lands from the gas, with no full bond from its Si to the slab. A form with one may be much lower, and may be the one in which it lands on another face.", "Past the top further bonds part, to give TiBr3* + SiBrI2* + I*, so the path doesn't end at the equation's products, and any backward rate follows only from detailed balance."], "doubts": ["Some of these results are doubtful; see the notes after them."], "notes_on_the_results": {"doubts": ["SiI3* moves an atom of the slab by 1.19 Å, so it doesn't simply lie on the face as that was cut.", "TiBr3* moves an atom of the slab by 1.33 Å, so it doesn't simply lie on the face as that was cut.", "The top moves an atom of the slab by 1.15 Å, so it doesn't simply lie on the face as that was cut."]}, "run_times": ["a search for a fragment's poses with the learned potential PET-MAD (95 atoms): 540 s on 16 vCPUs (AMD EPYC).", "a search for a step's saddles with the learned potential PET-MAD (99 atoms): 4,372 s on 16 vCPUs (AMD EPYC).", "rev-vdW-DF2 search for a saddle and its ends in our DFT code, with the learned potential PET-MAD choosing the steps (99 atoms): 9,313 s on 16 vCPUs (Intel Xeon).", "rev-vdW-DF2 relaxation of a slab in our DFT code (90 atoms): 52 s on 16 vCPUs (Intel Xeon).", "rev-vdW-DF2 single point on a slab in our DFT code, with a search for lower electronic states, 3 runs (90 to 99 atoms): 22 to 802 s each on 16 vCPUs (AMD EPYC, Intel Xeon).", "r²SCAN+rVV10 single point on a slab in our DFT code, with a search for lower electronic states, 2 runs (90 to 99 atoms): 124 to 344 s each on 16 vCPUs (AMD EPYC, Intel Xeon).", "optB88-vdW single point on a slab in our DFT code, with a search for lower electronic states, 2 runs (90 to 99 atoms): 57 to 68 s each on 16 vCPUs (AMD EPYC, Intel Xeon).", "RPBE single point on a slab in our DFT code, with a search for lower electronic states, 2 runs (90 to 99 atoms): 38 to 64 s each on 16 vCPUs (AMD EPYC).", "searches for saddles and their ends with a learned potential, and not DFT (99 atoms): 22 s on one shared H100.", "rev-vdW-DF2 relaxation of a held top in our DFT code, with the learned potential PET-MAD choosing the steps (99 atoms): 85 s on 16 vCPUs (AMD EPYC).", "rev-vdW-DF2 force constants of an adsorbate by finite differences in our DFT code, 2 runs (99 atoms): 342 to 455 s each on 16 vCPUs (AMD EPYC)."]}